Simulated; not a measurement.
{"formula": "RbTlUCl6", "space_group": "P-31c", "property": "electric field gradients and quadrupole couplings", "method": {"name": "r²SCAN+U (U = 1 eV on uranium)", "program": "dft", "known_error": "In our tests on 74 crystals, none a known magnet or with a U, 83 quadrupole couplings lay typically 10% from the measured ones, but small ones can be far off, and in four salts with nearly degenerate d orbitals Fe's Mössbauer splittings were mostly 1.6 to 3 times too large."}, "notes": ["The gradients are for atoms at rest. Vzz is the tensor's principal value of largest size. A coupling is the size of eQVzz/h, for the isotope's tabulated quadrupole moment Q (Stone, IAEA, INDC(NDS)-0833, 2021).", "Spin–orbit coupling is left out, which can move the gradients at and beside Tl and U. In our tests it moved some heavy elements' by next to nothing, and Bi's in Bi₂Se₃ by over half.", "We haven't compared a gradient at Tl with measurement, so the known error doesn't cover it.", "The gradients are those of the magnetic state, whose order, uneven filling of the orbitals or slight distortion can give a site a gradient or an asymmetry that the structure's symmetry forbids. Where it makes a site's atoms differ, the largest is given. An NQR line leaves out the hyperfine field of that order, which would split it.", "The remaining notes are on the crystal's structure and ground state.", "The ground state's moments on uranium are the spins alone, without the orbital moments that spin–orbit coupling brings. The real moments on uranium, and their order, may be quite different, or they may vanish.", "In our tests on UO₂, CeO₂ and CeF₃, the gap in r²SCAN+U was about 1 to 3 eV too narrow (against the measured gaps in Chen and Kaltsoyannis, J. Phys. Chem. C 126, 11426, 2022; Lukens et al., Chemical Science, 2023; and Itoh et al., Journal of Luminescence, 2009).", "With spin–orbit coupling a gap in r²SCAN+U is usually too narrow, so it needn't be nearer the real one than the gap without.", "r²SCAN+U can choose the wrong magnetic order, or give one to a crystal that really has none."], "caution": "The crystal's structure or ground state is in some doubt; see the notes after the results.", "values": {"sites": {"Rb": {"Vzz_1e21_V_per_m2": 1.63, "asymmetry": 0.0, "isotope": "87Rb", "quadrupole_coupling_size_MHz": 5.27, "highest_NQR_line_MHz": 2.63}, "Tl": {"Vzz_1e21_V_per_m2": 5.07, "asymmetry": 0.0}, "U": {"Vzz_1e21_V_per_m2": null}, "Cl": {"Vzz_1e21_V_per_m2": 3.7, "asymmetry": 0.77, "Vzz_axis": "towards a neighbouring U", "isotope": "35Cl", "quadrupole_coupling_size_MHz": 7.3, "highest_NQR_line_MHz": 4.0}}}, "structure": {"cell": {"a": 7.814, "c": 12.682}, "sites": [["Rb", "2b", 0, 0, 0], ["Tl", "2c", "1/3", "2/3", 0.25], ["U", "2d", "2/3", "1/3", 0.25], ["Cl", "12i", 0.054, 0.3928, 0.6304]], "relaxed_in": "r²SCAN+U (U = 1 eV on uranium)", "starting_structure": "a calculated one from the Alexandria database"}, "ground_state": {"method": "r²SCAN+U", "program": "dft", "energy_above_hull_meV_per_atom": 19, "magnetic_order": "ferromagnetic", "kind_of_order_is_decided_in_this_method": false}, "notes_on_the_results": {"notes": ["In 10²¹ V/m², Vzz comes out as +11.3 (asymmetry 0.00) at U. That isn't given as a value, since the f shell may be partly filled, and this calculation can't be relied on for which of its orbitals are filled.", "By Löwdin's projections, Cl's p orbital along the axis of Vzz holds 1.75 electrons, and the two across it 1.84 each on average. These counts move charge from anions to cations, so they compare only between sites with like neighbours, and to about 0.03 electron. In our tests an imbalance of under 0.2 electron followed the gradient poorly.", "The remaining notes are on the crystal's structure and ground state.", "The magnetic order is undecided, since the lowest states are too close to rank with confidence. The spins lie 7.8 Å or more apart and hardly couple, so they would be paramagnetic at all but the lowest temperatures.", "The electrons with a U may settle in several states, and this is the lowest that a search found in this cell."]}, "run_times": {"this_property": ["r²SCAN+U single point with electric field gradients (18 atoms, 75 k-points, spin-polarised): 33 s on 16 vCPUs (Intel Xeon).", "r²SCAN+U single point (18 atoms, 75 k-points, spin-polarised): 19 s on 16 vCPUs (AMD EPYC).", "Together these used 14 vCPU-minutes."]}}